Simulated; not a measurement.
{"formula": "Fe3AlC", "space_group": "R-3m", "property": "relaxed structure and formation energy", "method": {"name": "r²SCAN", "program": "dft", "known_error": "On magnetic metals in our tests, it missed measured formation enthalpies by 0.08 eV per atom and volumes by 2% on average."}, "notes": ["A learned potential took the relaxation's first steps, and DFT finished it. No distortion of lower symmetry was looked for, except any that an order of spins or orbitals brings, so the crystal may be unstable against one.", "The hull is built from a list of measured and predicted phases of these elements, in the same method. Most of those were relaxed by a learned potential and then loosely by DFT, which in a few left the potential's cell as it was.", "In our tests the cohesive energies of 22 transition metals missed by 0.4 eV per atom on average, and a compound carries its elements' errors in proportion.", "The states at the Fermi level are averaged over about 0.1 eV.", "Our list of phases has no other structure of this formula, so none was compared.", "r²SCAN puts the magnetic metals Cr, Fe and Co too low in energy beside many of their compounds, so one that has been made can seem unstable, most of all where that element is among its competing phases. In our tests, the formation energies of CoSb, Co₂P, Zr₂Co, HfCo₂, FeGe, FeSi and Cr₃Si lay about 0.1 to 0.2 eV per atom above measured ones, but those of Pt's alloys with Cr or Fe (CrPt₃, FePt, FePt₃ and Fe₃Pt) lay about as far below.", "r²SCAN can give a metal moments that are too large, or that the real one lacks, and can choose the wrong order."], "structure": {"cell": {"a": 5.304, "c": 6.837}, "sites": [["Fe", "9d", 0.5, 0, 0.5], ["Al", "3b", 0, 0, 0.5], ["C", "3a", 0, 0, 0]], "relaxed_in": "r²SCAN", "before_relaxation": {"source": "a calculated one from the Materials Project", "space_group": "Pm-3m", "cell": {"a": 3.79}, "sites": [["Fe", "3c", 0, 0.5, 0.5], ["Al", "1a", 0, 0, 0], ["C", "1b", 0.5, 0.5, 0.5]]}}, "values": {"formation_energy_eV_per_atom": -0.032, "energy_above_hull_meV_per_atom": 114, "cohesive_energy_eV_per_atom": 5.07, "band_gap_eV": 0.0, "states_at_fermi_level_per_eV_per_atom": 0.64, "unenhanced_sommerfeld_coefficient_mJ_per_K2_per_mol_of_atoms": 1.51, "density_g_per_cm3": 6.18, "volume_Å3_per_atom": 11.1, "magnetic_order": "antiferromagnetic", "kind_of_order_is_decided_in_this_method": true, "net_moment_μB_per_formula_unit": 0.0, "dimensions_of_bonding": 3, "is_polar": false, "nearest_neighbours_Å": {"Fe–C": 1.91, "Fe–Al": 2.65}, "neighbours": {"Fe": "2 C at 1.91 Å (180° apart), 8 Fe (4 at 2.65 and 4 at 2.75 Å) and 4 Al (2 at 2.65 and 2 at 2.75 Å)", "Al": "12 Fe (6 at 2.65 and 6 at 2.75 Å) [cuboctahedron]", "C": "6 Fe at 1.91 Å [CFe₆ octahedron]"}, "shortest_distances_of_other_pairs_Å": {"Al–Al": 3.82}, "lowest_mixture_of_other_formulas": [{"formula": "Fe2Al", "space_group": "P-3m1", "share_of_atoms": 0.4, "formation_energy_eV_per_atom": -0.227, "structure_is_from": "Alexandria"}, {"formula": "Fe5Al", "space_group": "C2/m", "share_of_atoms": 0.4, "formation_energy_eV_per_atom": -0.138, "structure_is_by_analogy": true}, {"formula": "C", "share_of_atoms": 0.2}], "energy_above_that_mixture_meV_per_atom": 114}, "notes_on_the_results": {"notes": ["The crystal's relaxation began in space group Pm-3m with 5 atoms in the primitive cell, and didn't keep that symmetry.", "The formation energy is relative to ferromagnetic bcc Fe, fcc Al and graphite."]}, "run_times": {"relaxation_and_ground_state": ["r²SCAN single point, 16 runs: from 1 s (5 atoms, 864 k-points, light settings) to 40 s (10 atoms, 432 k-points, spin-polarised, light settings) on 4 vCPUs, summing to 4.3 min.", "r²SCAN single point (10 atoms, 1,024 k-points, spin-polarised): 23 s on 16 vCPUs (AMD EPYC).", "r²SCAN relaxation (5 atoms, 686 k-points, spin-polarised, 7 steps): 20 s on 4 vCPUs (AMD EPYC).", "r²SCAN relaxation (10 atoms, 7×7×7 k-mesh, spin-polarised, 8 steps): 25 s on 16 vCPUs (AMD EPYC).", "r²SCAN single point with band energies (10 atoms, 1,024 k-points, bands at 209 k-points, spin-polarised): 42 s on 16 vCPUs (AMD EPYC).", "Together these used 43 vCPU-minutes."]}}